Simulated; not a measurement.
{"formula": "La2CuAl7", "space_group": "P4mm", "property": "plasma frequency and Fermi velocity", "method": {"name": "r²SCAN", "program": "The DFT code and BoltzTraP2 26.3.1", "known_error": "In our tests on 28 metals, its plasma frequencies missed the measured ones by 13% in the median and were mostly too high, most of all in the magnets Fe and FeSn, at 1.7 and 2.6 times the measured."}, "notes": ["BoltzTraP2 interpolated the bands from 4464 irreducible k-points. The sums over the Fermi surface are at 300 K, without spin–orbit coupling. The plasma frequency is Drude's, unscreened. All electrons are taken to have one mean free path λ, which isn't calculated. Correlations that make electrons heavier are left out."], "values": {"plasma_frequency_eV": 2.82, "rms_fermi_velocity_1e5_m_per_s": 4.86, "resistivity_times_mean_free_path_1e-16_ohm_m2": 32.3, "lowest_plasma_frequency_eV": 2.52, "highest_plasma_frequency_eV": 2.96, "resistivity_times_mean_free_path_along_best_axis_1e-16_ohm_m2": 30.4, "resistivity_times_mean_free_path_along_worst_axis_1e-16_ohm_m2": 37.2}, "structure": {"cell": {"a": 4.31, "c": 10.951}, "sites": [["La", "1a", 0, 0, 0], ["La", "1b", 0.5, 0.5, 0.4979], ["Cu", "1a", 0, 0, 0.3736], ["Al", "1a", 0, 0, 0.5945], ["Al", "1b", 0.5, 0.5, 0.115], ["Al", "1b", 0.5, 0.5, 0.8816], ["Al", "2c", 0.5, 0, 0.2594], ["Al", "2c", 0.5, 0, 0.7417]], "relaxed_in": "r²SCAN", "starting_structure": "a calculated one from the Materials Project"}, "ground_state": {"method": "r²SCAN", "program": "dft", "energy_above_hull_meV_per_atom": 0, "magnetic_order": "none"}, "notes_on_the_results": {"notes": ["The plasma frequency is 2.96 eV in the ab plane and 2.52 along c, with a root mean square of 2.82. On their own k-mesh, these sums have 0.26 states per eV and atom at the Fermi level.", "The resistivity times λ is 30.4 × 10⁻¹⁶ Ω m² in the ab plane and 37.2 along c, with a harmonic mean of 32.3."]}, "run_times": {"this_property": ["r²SCAN single point with band energies (10 atoms, 256 k-points, bands at 50 k-points): 33 s on 4 vCPUs (AMD EPYC).", "r²SCAN single point with band energies, 12 runs (10 atoms, 256 k-points): from 13 s (bands at 105 k-points) to 59 s (bands at 1,650 k-points) on 16 vCPUs (AMD EPYC), summing to 6.1 min.", "BoltzTraP2, band interpolation and Boltzmann transport, 5 runs (10 atoms, 5 bands): from 3 s (50 irreducible k-points) to 22 s (1,650 irreducible k-points) on 4 vCPUs (AMD EPYC), summing to 40 s.", "BoltzTraP2, band interpolation and Boltzmann transport (10 atoms, 5 bands, 4,464 irreducible k-points): 1.7 min on 32 vCPUs (AMD EPYC).", "Together these used 2.6 vCPU-hours."]}}